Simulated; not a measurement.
{"formula": "YMg3Zn", "space_group": "P2_1/m", "property": "electric field gradients and quadrupole couplings", "method": {"name": "r²SCAN", "program": "dft", "known_error": "In our tests on 74 crystals, 83 quadrupole couplings of various elements lay typically 10% from the measured ones, and within 25% four times in five, though small ones can be far off."}, "notes": ["The gradients are for atoms at rest. Vzz is the tensor's principal value of largest size. A coupling is the size of eQVzz/h, for the isotope's tabulated quadrupole moment Q (Stone, IAEA, INDC(NDS)-0833, 2021). A site's number counts its element's sites in the structure's order."], "caution": "Some of these results are doubtful; see the notes after them.", "structure": {"cell": {"a": 7.386, "b": 3.983, "c": 8.142, "beta": 106.41}, "sites": [["Y", "2e", 0.1798, 0.25, 0.1643], ["Mg", "2e", 0.0876, 0.25, 0.653], ["Mg", "2e", 0.6564, 0.25, 0.481], ["Mg", "2e", 0.6641, 0.25, 0.0989], ["Zn", "2e", 0.5013, 0.25, 0.7515]], "relaxed_in": "r²SCAN", "starting_structure": "a calculated one from the Alexandria database"}, "values": {"sites": {"Y": {"Vzz_1e21_V_per_m2": 5.06, "asymmetry": 0.92}, "Mg1": {"Vzz_1e21_V_per_m2": -0.82, "asymmetry": 0.81, "isotope": "25Mg", "quadrupole_coupling_size_MHz": 3.94, "highest_NQR_line_MHz": 1.08}, "Mg2": {"Vzz_1e21_V_per_m2": -1.06, "asymmetry": 0.27, "isotope": "25Mg", "quadrupole_coupling_size_MHz": 5.1, "highest_NQR_line_MHz": 1.51}, "Mg3": {"Vzz_1e21_V_per_m2": -1.07, "asymmetry": 0.47, "isotope": "25Mg", "quadrupole_coupling_size_MHz": 5.13, "highest_NQR_line_MHz": 1.48}, "Zn": {"Vzz_1e21_V_per_m2": -1.42, "asymmetry": 0.77, "Vzz_axis": "towards a neighbouring Mg", "isotope": "67Zn", "quadrupole_coupling_size_MHz": 4.19, "highest_NQR_line_MHz": 1.15}}}, "ground_state": {"method": "r²SCAN", "program": "dft", "energy_above_hull_meV_per_atom": 52, "magnetic_order": "none"}, "notes_on_the_results": {"notes": ["At Y, Mg1, Mg2 and Mg3, a coarser mesh of k-points may change the gradient by up to a quarter, or by 0.04 × 10²¹ V/m² where it is small.", "Where the asymmetry is near 1, Vzz's sign and axis say little."]}, "run_times": {"this_property": ["r²SCAN single point with electric field gradients, 2 runs (10 atoms): 15 s (840 k-points) and 30 s (1,728 k-points) on 16 vCPUs (AMD EPYC)."]}}